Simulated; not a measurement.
{"formula": "Co2MoGa", "space_group": "Fm-3m", "property": "plasma frequency and Fermi velocity", "method": {"name": "r²SCAN", "program": "The DFT code and BoltzTraP2 26.3.1", "known_error": "In our tests on 28 metals, its plasma frequencies missed the measured ones by 13% in the median and were mostly too high, most of all in the magnets Fe and FeSn, at 1.7 and 2.6 times the measured."}, "notes": ["BoltzTraP2 interpolated the bands from 816 irreducible k-points. The sums over the Fermi surface are at 300 K, without spin–orbit coupling. The plasma frequency is Drude's, unscreened. All electrons are taken to have one mean free path λ, which isn't calculated. Correlations that make electrons heavier are left out.", "These are the figures of the magnetic order that is given, and can change much with that order.", "The remaining notes are on the crystal's structure and ground state.", "r²SCAN puts the magnetic metals Cr, Fe and Co too low in energy beside many of their compounds, so one that has been made can seem unstable, most of all where that element is among its competing phases.", "r²SCAN can give a metal moments that are too large, or that the real one lacks, and can choose the wrong order."], "caution": "The crystal's structure or ground state is in some doubt; see the notes after the results.", "structure": {"cell": {"a": 5.858}, "sites": [["Co", "8c", 0.25, 0.25, 0.25], ["Mo", "4a", 0, 0, 0], ["Ga", "4b", 0.5, 0.5, 0.5]], "relaxed_in": "r²SCAN", "starting_structure": "a calculated one from the Alexandria database"}, "values": {"plasma_frequency_eV": 3.62, "rms_fermi_velocity_1e5_m_per_s": 3.03, "resistivity_times_mean_free_path_1e-16_ohm_m2": 13.0, "spin_polarisation_of_current_percent": 94}, "ground_state": {"method": "r²SCAN", "program": "dft", "energy_above_hull_meV_per_atom": 49, "magnetic_order": "ferromagnetic"}, "notes_on_the_results": {"notes": ["The mean plasma frequency is 3.57 eV for the majority spin and 0.60 eV for the minority spin, which add in squares. In these sums the two spins have 0.68 and 0.01 states per eV and atom, with root-mean-square velocities of 3.01 and 4.02 × 10⁵ m/s. With one relaxation time, the current's spin polarisation is 94%, in favour of the majority spin.", "The remaining notes are on the crystal's structure and ground state.", "The crystal's relaxation moved far from the starting structure.", "The crystal's relaxation began in space group I4/mmm with 4 atoms in the primitive cell, and ended within 0.03 Å of the higher symmetry of space group Fm-3m."]}, "run_times": {"this_property": ["r²SCAN single point with band energies, 6 runs (4 atoms, 16×16×16 k-mesh, spin-polarised): from 22 s (bands at 56 k-points) to 35 s (bands at 320 k-points) on 4 vCPUs (Intel Xeon), summing to 3.0 min.", "r²SCAN single point with band energies (4 atoms, 16×16×16 k-mesh, bands at 816 k-points, spin-polarised): 12 s on 16 vCPUs (Intel Xeon).", "BoltzTraP2, band interpolation and Boltzmann transport, 4 runs (4 atoms, 5 bands): from 8 s (56 irreducible k-points) to 21 s (816 irreducible k-points) on 4 vCPUs (AMD EPYC), summing to 49 s.", "Together these used 18 vCPU-minutes."]}}